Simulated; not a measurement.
{"formula": "YPdPtAl", "space_group": "P-3m1", "property": "orbital make-up of the electronic states", "method": {"name": "r²SCAN, with Löwdin's projections of the states", "program": "our DFT code", "known_error": "In our tests on 61 crystals, our DFT code and VASP agreed within 0.05 eV on a centre and 1 point on a share nine times in ten, but another choice of orbitals often changes a share by 10 to 60% of itself, and typically moves a centre by 0.1 eV, or by 0.3 for an early metal's d and 0.7 for a metal's p."}, "notes": ["Our DFT code projects the states on free atoms' orbitals, made orthogonal by Löwdin's method, and our own script averages over energy, so counts and shares are approximate.", "A shell's centre is the mean energy of the middle 80% of its filled states, over all its element's atoms, and its marks are the means around their 10% and 90% points. Its count includes its share of the bonds, so a formally empty shell has one too.", "Energies are from the Fermi level, and states are counted down to −12 eV, or −17 for Y 4d and Al 3p. A shell may have gaps between its marks, so its centre is a mean and needn't be a level. Weight in a distant band can pull a mark far out, and the centre too.", "Densities of states are of both spins, and are converged to about 5%, except beside narrow peaks and in dips. Those at the Fermi level are averaged over about 0.1 eV, so beside a steep edge they take in its tail.", "The rest of the states lies in shells that aren't named, such as most elements' outer s, or in no orbital, as between the atoms. Most metals' empty p shells aren't projected on, so their neighbours' counts and shares take in part of that weight.", "The d shell of Y is wide enough to take in part of the neighbours' states, so its weight in the filled states and at the Fermi level can be too high.", "These states are calculated without spin–orbit coupling, which would split Pt 5d."], "structure": {"cell": {"a": 4.326, "c": 9.221}, "sites": [["Y", "2d", "1/3", "2/3", 0.2471], ["Pd", "2d", "1/3", "2/3", 0.5769], ["Pt", "2d", "1/3", "2/3", 0.9177], ["Al", "1a", 0, 0, 0], ["Al", "1b", 0, 0, 0.5]], "relaxed_in": "r²SCAN", "starting_structure": "a calculated one from the Open Quantum Materials Database"}, "values": {"filled_shells": {"Y 4d": {"electrons_per_atom": 2.0, "centre_eV": -2.74, "lower_mark_eV": -5.9, "upper_mark_eV": -0.3}, "Pd 4d": {"electrons_per_atom": 9.3, "centre_eV": -3.49, "lower_mark_eV": -4.8, "upper_mark_eV": -2.2}, "Pt 5d": {"electrons_per_atom": 9.0, "centre_eV": -3.6, "lower_mark_eV": -5.3, "upper_mark_eV": -2.1}, "Al 3p": {"electrons_per_atom": 2.1, "centre_eV": -3.28, "lower_mark_eV": -5.9, "upper_mark_eV": -0.4}}, "states_at_the_fermi_level_per_eV_per_atom": 0.51, "mean_states_per_eV_per_atom_in_ranges_from_the_fermi_level": {"−1.5 to 0 eV": 0.41, "−0.3 to 0 eV": 0.5, "0 to 0.3 eV": 0.53, "0 to 1.5 eV": 0.44}, "shares_at_the_fermi_level_percent": {"Y 4d": 33, "Al 3p": 32, "Pt 5d": 7, "Pd 4d": 7, "the rest": 20}, "states_at_the_fermi_level_per_eV_per_atom_of_its_element": {"Y 4d": 0.67, "Pd 4d": 0.14, "Pt 5d": 0.15, "Al 3p": 0.66}}, "ground_state": {"method": "r²SCAN", "program": "our DFT code", "energy_above_hull_meV_per_atom": 26, "magnetic_order": "none"}, "notes_on_the_results": {"notes": ["Within 1.5 eV of the Fermi level the density of states, per eV and atom and averaged over about 0.1 eV, is highest (0.57) at +0.35 eV. Within 1.5 eV of the Fermi level it is lowest (0.23) at +0.70 eV."]}, "run_times": {"this_property": ["Our DFT code, r²SCAN single point with density of states (8 atoms, 400 k-points, 2,268-point k-mesh for the density of states): 11 s on 16 vCPUs (AMD EPYC)."]}}